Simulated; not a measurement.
{"formula": "Tl2CaNiF6", "space_group": "Fm-3m", "property": "refractive index and optical absorption", "method": {"name": "r²SCAN+U by independent particles, moved to HSE06's gap, without excitons, local fields, phonons or spin–orbit coupling", "program": "dft", "known_error": "We have no test on magnets, and in our tests on 54 other crystals with direct gaps over 1.2 eV, it missed the refractive index measured below the gap by 3% on average."}, "notes": ["In a magnet one shift for all transitions is crude, and those within an ion's own shell, which colour many such crystals, are missing. If p, d or f levels of Tl form a band edge, spin–orbit coupling mixes them, which can brighten a weak or forbidden transition, though not one that parity forbids.", "Spin–orbit coupling, which is left out, narrows the band gap by an estimated 0.22 eV, and may move the onsets by as much.", "The onsets share the error of HSE06's gap. In our tests on 44 magnetic insulators of 3d metals, HSE06 missed the measured gap, mostly an edge of absorption, by 0.7 eV on average, and was usually too wide.", "The remaining notes are on the crystal's structure and ground state.", "In our tests on five chlorides and bromides, the gap in r²SCAN with a U was up to 1.5 eV too narrow. We have tested no fluoride, whose gap may be several eV too narrow.", "With spin–orbit coupling a gap in r²SCAN+U is usually too narrow, so it needn't be nearer the real one than the gap without.", "r²SCAN+U can choose the wrong magnetic order, or give one to a crystal that really has none."], "caution": "The crystal's structure or ground state is in some doubt; see the notes after the results.", "structure": {"cell": {"a": 8.509}, "sites": [["Tl", "8c", 0.25, 0.25, 0.25], ["Ca", "4a", 0, 0, 0], ["Ni", "4b", 0.5, 0.5, 0.5], ["F", "24e", 0.2629, 0, 0]], "relaxed_in": "r²SCAN+U (U = 2.4 eV on Ni)", "starting_structure": "a calculated one from the Alexandria database"}, "values": {"refractive_index_at_long_wavelengths": 1.77, "electronic_permittivity": 3.12, "refractive_index_at_589_nm": 1.8, "abbe_number": 36, "onset_of_direct_absorption_at_1_per_μm_eV": 5.46, "onset_above_band_gap_eV": 0.23, "onset_of_direct_absorption_at_10_per_μm_eV": 5.6, "direct_absorption_at_589_nm_per_μm": 0, "efficiency_of_an_ideal_solar_cell_0.5_μm_thick_by_direct_absorption_percent": 0.0}, "ground_state": {"method": "r²SCAN+U", "program": "dft", "energy_above_hull_meV_per_atom": 13, "magnetic_order": "antiferromagnetic", "kind_of_order_is_decided_in_this_method": false}, "notes_on_the_results": {"notes": ["Every transition is moved up by 0.74 eV, which makes the least direct gap 5.23 eV, as in HSE06. That is also its band gap.", "The transition across r²SCAN+U's least direct gap is forbidden or nearly so: its Kane energy 2|p|²/m is under 0.01 eV. The first transition at that point whose mean Kane energy is 1 eV or more lies 0.27 eV higher.", "Up to 12 eV, the mean ε₂, smoothed by 0.1 eV, has a peak of 5.2 at 8.7 eV.", "The remaining notes are on the crystal's structure and ground state.", "The magnetic order is undecided, since the lowest states are too close to rank with confidence.", "The gap depends on the order: in r²SCAN+U and on the same k-points, another state, with a net moment of 2.0 μB per formula unit, has a gap that is 0.12 eV narrower."]}, "run_times": {"this_property": ["HSE06 single point with band energies (20 atoms, 25 k-points, bands at 3 k-points, spin-polarised): 56 s on 16 vCPUs (Intel Xeon).", "r²SCAN+U single point with independent-particle optics (20 atoms, 108 k-points, 181 bands, k·p interpolation between the k-points, spin-polarised): 48 s on 16 vCPUs (Intel Xeon).", "r²SCAN+U single point with independent-particle optics (20 atoms, 108 k-points, 1 k-point for the optics, 57 empty bands, spin-polarised): 25 s on 16 vCPUs (Intel Xeon).", "Together these used 34 vCPU-minutes."]}}